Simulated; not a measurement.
{"film": "amorphous In–Ga–Zn oxide (In:Ga:Zn = 3:1:1)", "defect": "an oxygen vacancy", "method": "Plane-wave PAW DFT in VASP 6.6.1, with the potentials In_d, Ga_d_GW, Zn, O and H, at 450 eV, in a periodic amorphous cell of about 72 metal atoms, made self-consistent at the one k-point (¼, ¼, ¼). Each run begins with a rough one in PBEsol, which in a charged cell gives a BRMIX warning, as it starts from neutral atoms. Every run is a single point at a structure that r²SCAN relaxed in our DFT code, in a cell that a learned potential had quenched. A defect's structure is a minimum from a search about one site. It needn't be the lowest there, nor its charge the stable one. The cell has one defect for about 100 O, and a uniform background cancels any charge. Its O are matched to the perfect film's by the least movement, which also names any vacant site, and a distance from the defect is from the nearest of that site and its H. r²SCAN and LAK are meta-GGAs, and HSE06 is a screened hybrid. A quadrupole coupling, as NMR sees it, is C_Q = eQV_zz/h, where V_zz is the largest principal value in size of the electric field gradient at the nucleus, with the atoms at rest and no spin. η is that tensor's asymmetry, from 0 to 1, and near 1 the sign of C_Q means little. Q is 2.85783 for ²H, −25.58 for ¹⁷O, 772 for ¹¹⁵In, 107 for ⁷¹Ga and 122 for ⁶⁷Zn, in mb (Pyykkö, Mol. Phys. 116, 1328, 2018), the last good to 8%. The cores are frozen, so their polarisation is left out. The atoms described are any H, any hydroxyl's O, the nearest metal to any H on metal and, where electrons are trapped, the nearby metal or pair of metals whose spheres gain most s electrons in r²SCAN. Beside an H, those must also match the metals that hold the electrons in our DFT code. If that leaves no O or no metal, the most changed one is added, which is that within 4 Å whose 1s level the defect moves most, up or down. In, Ga and Zn count as bonded to O within 2.65, 2.35 and 2.5 Å, and to H within 2.45, 2.2 and 2.25, and H to O within 1.3.", "film's_making": "The film is modelled by 8 cubic, periodic and stoichiometric cells of 168 atoms, with no surface and no hydrogen of their own. A learned potential cooled each from a melt, at 10 K/ps from 1,900 to 700 K, at no pressure. r²SCAN relaxed the cells to zero pressure, though a cube keeps a shear stress of about 1 GPa, and aged them: it put a vacancy (neutral, and +2) or a proton at each O, or a hydride beside each metal atom, relaxed, undid that and relaxed again, and kept any form that was over 0.04 eV lower with no O–O or metal–metal bond. A wider search can still find lower ones. A sputtered or ALD film isn't made so, and its structure may differ.", "known_errors": "Against PySCF's r²SCAN with all electrons in 11 small molecules, the gradients at In, Ga and Zn were on average 10 to 12% too small with the usual potentials, and 2 to 4% with semicore ones, which free the next s and p shells. With either they were about 4% too small at O, and 3% too large at H. In four cells of amorphous InGaZnO₄, semicore potentials raised In's by 10%, Ga's by 9% and Zn's by 4%. No value here is corrected for that. In five defects' cells with the usual potentials, a cutoff of 600 eV or four k-points moved an element's in r²SCAN by under 1% on average. No larger cell was tried, and no second code has repeated a film.", "lab_check": "Against seven measured couplings of Zn, Ga and O in crystalline oxides and hydroxides, r²SCAN's median miss was 20%, which misses our bar of 15%, LAK's 20% and HSE06's 18%. r²SCAN's were 20 to 26% too small at three Ga, 43% at the one Zn, and up to 17% too large at three O. With semicore potentials, which we tried afterwards, its median miss was 18%. We found none at In or H, or in a film.", "series": "Quadrupole couplings: oxygen vacancies in amorphous In–Ga–Zn oxide (In:Ga:Zn = 3:1:1)", "cell": {"name": "cell 2, site 72", "atoms_with_no_defect": "In42 Ga14 Zn14 O98", "side_Å": 12.91, "film's_density_g/cm³": 6.27}, "charge": "0", "metals_about_the_vacant_site_in_the_perfect_film": "In2Zn", "atoms_within_4_Å_of_the_defect_or_described_below,_by_their_numbers_in_this_cell,_xyz_in_Å": "the vacant site: 0.00 0.00 0.00; In 1: 1.49 0.28 1.33; Zn 59: 0.68 1.43 -1.36; O 118: 0.28 -2.15 0.22; O 126: 0.41 -0.22 -2.50; O 150: -2.35 -0.75 -0.82; In 7: -0.77 -1.81 -1.74; In 12: -2.31 -0.45 1.30; O 127: -0.74 0.08 2.64; O 113: -1.92 2.21 -0.58; O 141: 3.20 0.09 -0.01; O 123: 1.28 2.33 2.04; O 111: 0.81 3.30 -0.46; Ga 51: -2.94 0.98 -1.47; O 104: -1.91 -2.43 2.12; In 32: 1.78 -3.29 -0.72; O 135: 2.48 2.03 -2.12; Ga 52: 0.11 3.68 1.24; O 71: -0.05 2.48 -3.01; Zn 63: -0.88 0.80 -3.73; Ga 54: -0.81 1.76 3.48", "about_this_form": ["In r²SCAN this form's highest filled level lies over the conduction edge or within 0.3 eV of it, so in a larger cell the band may take its electrons."], "nuclei": [{"nucleus": "¹⁷O of atom 127", "is": "the most changed O within 4 Å", "neighbours_(and_how_many_O_each_metal_has)": "Ga at 1.88 Å (4 O), In at 2.13 Å (5 O), In at 2.20 Å (5 O), In at 2.59 Å (4 O)", "from_the_defect_Å": 2.74, "in_the_perfect_film": "Ga at 1.87 Å (5 O), In at 2.13 Å (5 O), In at 2.16 Å (6 O), In at 2.51 Å (6 O)", "moved_from_there_Å": 0.16, "in_the_perfect_film_in_r²SCAN": {"C_Q_MHz": 3.25, "η": 0.64}, "C_Q_MHz": {"r²SCAN": 2.65, "LAK": 2.57, "HSE06": 2.94}, "η": {"r²SCAN": 0.39, "LAK": 0.37, "HSE06": 0.37}}, {"nucleus": "¹¹⁵In of atom 1", "is": "a metal with a share of the trapped electrons", "neighbours": "O at 2.16, 2.18, 2.18 and 2.59 Å; nearest metal Zn at 3.03 Å", "from_the_defect_Å": 2.01, "in_the_perfect_film": "O at 2.10, 2.14, 2.19, 2.20, 2.38 and 2.51 Å; nearest metal Zn at 3.32 Å", "moved_from_there_Å": 0.4, "s_electrons_gained_in_r²SCAN": 0.17, "in_the_perfect_film_in_r²SCAN": {"C_Q_MHz": -233, "η": 0.57}, "C_Q_MHz": {"r²SCAN": 158, "LAK": 159, "HSE06": 170}, "η": {"r²SCAN": 0.62, "LAK": 0.7, "HSE06": 0.68}}], "other_atoms_within_4_Å": {"columns": "the atom (and its neighbours), its distance from the defect in Å, C_Q in MHz in the perfect film in r²SCAN, the same here in r²SCAN, LAK and HSE06, and η here in r²SCAN", "rows": ["Zn 59 (4 O, was 5 O) 2.08 21.7 -14.2 -14.3 -14.7 0.51", "O 118 (In3) 2.18 4.24 1.59 1.59 1.84 0.67", "O 126 (In2Zn2) 2.54 2.43 -1.42 -1.37 -1.51 0.54", "O 150 (In3Ga) 2.60 2.14 2.84 2.70 2.95 0.56", "In 7 (5 O, was 4 O) 2.62 199 -208 -205 -218 0.66", "In 12 (5 O, was 6 O) 2.69 -149 163 160 171 0.84", "O 113 (InGaZn) 2.98 -3.51 -2.87 -2.71 -3.08 0.81", "O 141 (In2Ga) 3.20 4.79 4.88 4.34 5.14 0.32", "O 123 (In2Ga, was In2Ga2) 3.35 2.92 4.46 4.18 4.64 0.62", "O 111 (In2GaZn) 3.43 2.94 2.73 2.64 2.82 0.64", "Ga 51 (4 O) 3.43 24.6 24.7 24.8 25.6 0.33", "O 104 (In4) 3.75 -1.98 -2.67 -2.54 -2.79 0.89", "In 32 (5 O) 3.81 301 235 230 245 0.92", "O 135 (In2GaZn) 3.84 -2.29 -2.38 -2.28 -2.50 0.57", "Ga 52 (5 O) 3.88 14.6 14.7 14.9 15.3 0.44", "O 71 (In2Zn2) 3.90 -3.31 -3.10 -2.93 -3.28 0.80", "Zn 63 (4 O) 3.91 22.0 16.3 16.5 16.5 0.59", "Ga 54 (4 O, was 5 O) 3.98 13.2 13.4 13.6 13.9 0.93"]}, "run_times": ["r²SCAN ground state, with core levels and field gradients, in VASP, 2 runs (167 to 168 atoms): 575 to 664 s each on 16 vCPUs (AMD EPYC, Intel Xeon).", "LAK ground state, with core levels and field gradients, in VASP (167 atoms): 670 s on 16 vCPUs (Intel Xeon).", "HSE06 ground state, with core levels and field gradients, in VASP (167 atoms): 3,255 s on 16 vCPUs (Intel Xeon)."]}